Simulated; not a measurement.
{"formula": "Mg3PN", "space_group": "P2_1/m", "property": "electric field gradients and quadrupole couplings", "method": {"name": "r²SCAN", "program": "dft", "known_error": "In our tests on 74 crystals, 83 quadrupole couplings of various elements lay typically 10% from the measured ones, and within 25% four times in five, though small ones can be far off."}, "notes": ["The gradients are for atoms at rest. Vzz is the tensor's principal value of largest size. A coupling is the size of eQVzz/h, for the isotope's tabulated quadrupole moment Q (Stone, IAEA, INDC(NDS)-0833, 2021). A site's number counts its element's sites in the structure's order.", "The remaining notes are on the crystal's structure and ground state.", "The gap in r²SCAN is typically 20 to 30% too narrow, by our tests."], "caution": "Some of these results are doubtful; see the notes after them.", "values": {"sites": {"Mg1": {"Vzz_1e21_V_per_m2": -3.56, "asymmetry": 0.95, "isotope": "25Mg", "quadrupole_coupling_size_MHz": 17.1, "highest_NQR_line_MHz": 4.57}, "Mg2": {"Vzz_1e21_V_per_m2": -3.31, "asymmetry": 0.51, "isotope": "25Mg", "quadrupole_coupling_size_MHz": 15.9, "highest_NQR_line_MHz": 4.56}, "Mg3": {"Vzz_1e21_V_per_m2": -3.29, "asymmetry": 0.01, "isotope": "25Mg", "quadrupole_coupling_size_MHz": 15.8, "highest_NQR_line_MHz": 4.75}, "P": {"Vzz_1e21_V_per_m2": 0.9, "asymmetry": 0.34}, "N": {"Vzz_1e21_V_per_m2": 0.8, "asymmetry": 0.63, "Vzz_axis": "along b", "isotope": "14N", "quadrupole_coupling_size_MHz": 0.397, "highest_NQR_line_MHz": 0.359}}}, "structure": {"cell": {"a": 6.432, "b": 4.092, "c": 7.117, "beta": 108.15}, "sites": [["Mg", "2e", 0.044, 0.25, 0.13], ["Mg", "2e", 0.3122, 0.25, 0.8415], ["Mg", "2e", 0.6883, 0.25, 0.6272], ["P", "2e", 0.4977, 0.25, 0.2524], ["N", "2e", 0.9938, 0.25, 0.8224]], "relaxed_in": "r²SCAN", "starting_structure": "a calculated one from the Alexandria database"}, "ground_state": {"method": "r²SCAN", "program": "dft", "energy_above_hull_meV_per_atom": 77, "magnetic_order": "none"}, "notes_on_the_results": {"notes": ["By Löwdin's projections, N's p orbital along the axis of Vzz holds 1.67 electrons, and the two across it 1.72 each on average. These counts move charge from anions to cations, so they compare only between sites with like neighbours, and to about 0.03 electron. In our tests an imbalance of under 0.2 electron followed the gradient poorly.", "Where the asymmetry is near 1, Vzz's sign and axis say little.", "The remaining notes are on the crystal's structure and ground state.", "The crystal lies 77 meV per atom above another structure of this formula, one built by analogy with a form of Ca₃AsN, in space group Pnma."]}, "run_times": {"this_property": ["r²SCAN single point with electric field gradients (10 atoms, 224 k-points): 22 s on 4 vCPUs (Intel Xeon).", "r²SCAN single point (10 atoms, 224 k-points): 30 s on 4 vCPUs (Intel Xeon).", "Together these used 3.5 vCPU-minutes."]}}